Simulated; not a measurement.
{"formula": "MgHfRhGa", "space_group": "F-43m", "property": "band gap", "method": {"name": "HSE06, without phonons or spin–orbit coupling", "program": "dft", "known_error": "In our tests HSE06 closed several narrow gaps, of up to 0.3 eV, and an optical one of 0.75 eV. A zero can also be false where the real crystal has a lower symmetry."}, "values": {"band_gap_eV": 0.0}, "structure": {"cell": {"a": 6.442}, "sites": [["Mg", "4a", 0, 0, 0], ["Hf", "4b", 0.5, 0.5, 0.5], ["Rh", "4c", 0.25, 0.25, 0.25], ["Ga", "4d", 0.75, 0.75, 0.75]], "relaxed_in": "r²SCAN", "starting_structure": "a calculated one from the Alexandria database"}, "ground_state": {"method": "r²SCAN", "program": "dft", "energy_above_hull_meV_per_atom": 116, "band_gap_eV": 0.0, "band_gap_with_spin_orbit_eV": 0.0, "magnetic_order": "none"}, "run_times": {"this_property": ["HSE06 single point with band energies (4 atoms, 6×6×6 k-mesh, bands at 1 k-point): 11 s on 16 vCPUs (Intel Xeon)."]}}